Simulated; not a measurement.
{"formula": "Ni2O(PO4)", "space_group": "Pnma", "property": "orbital make-up of the electronic states", "method": {"name": "r²SCAN+U (U = 2.4 eV on Ni), with Löwdin's projections of the states", "program": "our DFT code", "known_error": "In our tests on eleven compounds of Cr to Ni, VASP's U, which acts on other orbitals than our DFT code's, gave the d states 1 to 9 points more of the valence edge, in one made the lowest empty state another band's, and moved the d states' centre up by up to 0.4 eV and the anion's p down by up to 0.6 in the five where those were compared, while another choice of orbitals often changes a share by 10 to 60% of itself."}, "notes": ["Our DFT code projects the states on free atoms' orbitals, made orthogonal by Löwdin's method, and our own script averages over energy, so counts and shares are approximate.", "A shell's centre is the mean energy of the middle 80% of its filled states, over all its element's atoms, and its marks are the means around their 10% and 90% points. Its count includes its share of the bonds, so a formally empty shell has one too.", "What a shell has below the lowest energy that is counted, as in the 2s bands of N, O and F, is left out, so its count can be short.", "Energies are from the Fermi level, and states are counted down to −12 eV. A shell may have gaps between its marks, so its centre is a mean and needn't be a level. Weight in a distant band can pull a mark far out, and the centre too.", "The U lowers the filled states of the shell that it acts on and raises the empty ones, so these figures depend on its size.", "Densities of states are of both spins, and are converged to about 5%, except beside narrow peaks and in dips. Those at the Fermi level are averaged over about 0.1 eV, so beside a steep edge they take in its tail.", "The rest of the states lies in shells that aren't named, such as most elements' outer s, or in no orbital, as between the atoms. Most metals' empty p shells aren't projected on, so their neighbours' counts and shares take in part of that weight.", "The remaining notes are on the crystal's structure and ground state.", "r²SCAN+U can choose the wrong magnetic order, or give one to a crystal that really has none."], "caution": "The crystal's structure or ground state is in some doubt; see the notes after the results.", "values": {"filled_shells": {"Ni 3d": {"electrons_per_atom": 8.1, "centre_eV": -3.29, "lower_mark_eV": -5.9, "upper_mark_eV": -1.5}, "P 3p": {"electrons_per_atom": 1.0, "centre_eV": -5.97, "lower_mark_eV": -7.7, "upper_mark_eV": -2.6}, "O 2p": {"electrons_per_atom": 5.1, "centre_eV": -3.76, "lower_mark_eV": -7.5, "upper_mark_eV": -1.0}}, "states_at_the_fermi_level_per_eV_per_atom": 0.19, "mean_states_per_eV_per_atom_in_ranges_from_the_fermi_level": {"−1.5 to 0 eV": 0.52, "−0.3 to 0 eV": 0.13, "0 to 0.3 eV": 0.24, "0 to 1.5 eV": 0.082}, "shares_at_the_fermi_level_percent": {"O 2p": 68, "Ni 3d": 29, "the rest": 3}, "states_at_the_fermi_level_per_eV_per_atom_of_its_element": {"Ni 3d": 0.22, "P 3p": 0.006, "O 2p": 0.21}}, "structure": {"cell": {"a": 7.066, "b": 6.257, "c": 7.472}, "sites": [["Ni", "4a", 0, 0, 0], ["Ni", "4c", 0.141, 0.25, 0.2765], ["P", "4c", 0.379, 0.25, 0.8616], ["O", "4c", 0.0525, 0.25, 0.5244], ["O", "4c", 0.1951, 0.25, 0.9766], ["O", "4c", 0.3977, 0.25, 0.36], ["O", "8d", 0.1321, 0.5557, 0.2336]], "relaxed_in": "r²SCAN+U (U = 2.4 eV on Ni)", "starting_structure": "a calculated one from the Materials Project"}, "ground_state": {"method": "r²SCAN+U", "program": "our DFT code", "energy_above_hull_meV_per_atom": 47, "magnetic_order": "ferromagnetic"}, "notes_on_the_results": {"notes": ["Within 1.5 eV of the Fermi level the density of states, per eV and atom and averaged over about 0.1 eV, is highest (0.84) at −1.05 eV. Within 1.5 eV of the Fermi level it is lowest (0.000) at the upper end of that range.", "The remaining notes are on the crystal's structure and ground state.", "Another structure of this formula, one from the Materials Project in space group I4_1/amd, lies 14 meV per atom below the crystal.", "The gap depends on the magnetic order: on the k-points of the final runs in r²SCAN+U, an order with opposed spins at +6.3 meV per Ni has a gap of about 0.3 eV, where the given order has none.", "The electrons with a U may settle in several states, and this is the lowest that a search found in this cell.", "The crystal comes out as a metal with its U, which suits insulators: a U favours moments, and an order of charges or orbitals that would open a gap can be missed."]}, "run_times": {"this_property": ["Our DFT code, r²SCAN+U single point with density of states (32 atoms, 150 k-points, 990-point k-mesh for the density of states, spin-polarised): 4.1 min on 16 vCPUs (Intel Xeon)."]}}